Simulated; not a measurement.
{"formula": "SrLa2Zn9", "space_group": "R-3m", "property": "Bader charges", "method": {"name": "r²SCAN, with Bader's analysis of the density", "program": "our DFT code", "known_error": "In our tests on over 100 crystals, our DFT code's and VASP's mean charges of an element differed by 0.01 e in the median, and by about 0.3 e at most, in perchlorates, where our DFT code's match a calculation with all the electrons."}, "notes": ["Sites are numbered by element in the order of the structure's list, and are given only where an element's atoms differ by 0.05 e or more.", "A Bader charge is not an oxidation state: in a salt it's usually smaller, and in an alloy it also counts how the atoms share the space.", "Our own script averages the atoms' charges, and gives any maximum of the density on a bond between two like atoms of a non-metal or metalloid to those atoms.", "Electrons between the atoms, as in an electride, count as an atom's unless the density has a maximum there."], "values": {"mean_charges_e": {"Sr": 1.32, "La": 1.15, "Zn": -0.4}, "charges_of_unlike_sites_e": {"Zn1": -0.52, "Zn2": -0.24, "Zn3": -0.44}, "mean_basin_volumes_Å3": {"Sr": 19.0, "La": 23.4, "Zn": 18.9}}, "structure": {"cell": {"a": 5.577, "c": 26.286}, "sites": [["Sr", "3a", 0, 0, 0], ["La", "6c", 0, 0, 0.1456], ["Zn", "3b", 0, 0, 0.5], ["Zn", "6c", 0, 0, 0.3349], ["Zn", "18h", 0.1658, 0.8342, 0.2533]], "relaxed_in": "r²SCAN", "starting_structure": "a calculated one from the Alexandria database"}, "ground_state": {"method": "r²SCAN", "program": "our DFT code", "energy_above_hull_meV_per_atom": 65, "magnetic_order": "none"}, "run_times": {"this_property": ["Our DFT code, r²SCAN single point with Bader charges (12 atoms, 392 k-points): 49 s on 4 vCPUs (Intel Xeon)."]}}